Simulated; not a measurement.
{"formula": "GdNi0.25Fe0.75O3", "space_group": "Pnma", "property": "random alloy", "of": {"alloy": "GdNi1-xFexO3", "x": 0.75}, "method": {"name": "r²SCAN+U (U = 2.5 eV on Fe and 2.4 eV on Ni) on a special quasirandom cell of 80 atoms, at 0 K and without the entropy of mixing; the gap is HSE06's without spin–orbit coupling, from that cell's highest filled level to its lowest empty one", "program": "The DFT code, and icet 4.0 for the arrangement", "known_error": "In our tests on 44 magnetic insulators of 3d metals, HSE06 missed the measured gap, mostly an edge of absorption, by 0.7 eV on average, and was usually too wide."}, "notes": ["The gap is that of one small arrangement, whose outermost levels may lie on a few atoms, so it can differ in a larger cell.", "In our tests two codes' mixing energies differed by up to 1.3 meV per atom, which here would be 0.03 eV in the interaction parameter.", "HSE06 can hold up the moments of an open d shell, and open a false gap in a compound that is really a metal, or make a real gap far too wide.", "r²SCAN+U can choose the wrong magnetic order for an end member, or give one to a crystal that really has none.", "The cell holds only 4 Ni atoms, so it is a rough stand-in for a random alloy.", "The distances are means over each shared site's 6 nearest atoms.", "The formation energy is relative to ferromagnetic hcp Gd, Fe's fitted energy, Ni's fitted energy and O₂'s fitted energy."], "values": {"band_gap_eV": 1.35, "mixing_energy_meV_per_atom": 14.2, "interaction_parameter_eV_per_shared_site": 0.38, "formation_energy_eV_per_atom": -2.709, "net_spin_moment_μB_per_atom": null, "mean_sizes_of_spin_moments_in_atomic_spheres_μB": {"Gd": 6.86, "Fe": 3.85, "Ni": 1.04}, "density_g_per_cm3": 7.62, "volume_Å3_per_atom": 11.4, "volume_above_vegards_law_percent": 0.3, "mean_nearest_neighbour_distances_Å": {"Ni–O": 2.0, "Fe–O": 2.01}}, "structure": {"cell": {"a": 5.656, "b": 7.579, "c": 5.32}, "sites": [["Gd", "4c", 0.069, 0.25, 0.4823], [{"Ni": 0.25, "Fe": 0.75}, "4a", 0, 0, 0], ["O", "4c", 0.4688, 0.25, 0.6017], ["O", "8d", 0.1934, 0.5519, 0.6991]], "relaxed_in": "r²SCAN+U", "starting_structure": "one between the relaxed GdNiO3 and GdFeO3, both begun in the structure of GdNiO3, which is a calculated one from the Materials Project"}, "ground_state": {"method": "r²SCAN+U", "program": "dft", "energy_above_hull_meV_per_atom": 14}, "notes_on_the_results": {"notes": ["The cell's spins were started in the antiferromagnetic order that was found for GdFeO3, with its ions' orbitals filled as in the end members. Another cell, which was started in GdNiO3's order, gave a mixing energy of 28.6 meV per atom, at x = 0.75. No other start was tried, so a lower state may exist, and a real alloy's spins may be disordered. The mixing energy is taken from each end member's own lowest state, which for GdNiO3 is ferromagnetic.", "The structure is the supercell's average, in GdNiO3's symmetry, and the atoms lie up to 0.14 Å from its sites. A learned potential took the relaxation's first steps, and DFT finished it.", "The cell's net moment of 0.03 μB per atom doesn't count as a value, since it may depend on this one arrangement, and on how its spins were started."]}, "run_times": {"this_property": ["r²SCAN+U single point, 11 runs (20 atoms, spin-polarised): from 11 s (24 k-points, light settings) to 2.5 min (400 k-points) on 4 vCPUs, summing to 6.2 min.", "r²SCAN+U single point, 20 runs (spin-polarised): from 15 s (20 atoms, 144 k-points, light settings) to 3.8 min (40 atoms, 200 k-points) on 16 vCPUs, summing to 14 min.", "r²SCAN+U search for the lowest filling of the orbitals, 4 runs (20 atoms, 18 k-points, spin-polarised, light settings): 27 s to 1.8 min each on 4 vCPUs, summing to 3.9 min.", "r²SCAN+U relaxation, 3 runs (20 atoms, spin-polarised): from 74 s (200 k-points, 6 steps) to 5.8 min (96 k-points, 9 steps) on 4 vCPUs, summing to 9.2 min.", "r²SCAN+U relaxation, 2 runs (spin-polarised): 58 s (20 atoms, 400 k-points, 5 steps) and 2.2 min (40 atoms, 48 k-points, 9 steps) on 16 vCPUs (AMD EPYC).", "r²SCAN+U relaxation, 3 runs (20 atoms, 400 k-points, spin-polarised): from 6 s to 7 s (both of those: 4 steps) on one H100 GPU, summing to 19 s.", "r²SCAN+U single point with band energies, 2 runs (20 atoms, 400 k-points, spin-polarised): 35 s (bands at 205 k-points) and 61 s (bands at 17 k-points) on 16 vCPUs (AMD EPYC).", "r²SCAN+U single point with band energies, 2 runs (20 atoms, 400 k-points, spin-polarised): 85 s (bands at 69 k-points) and 1.9 min (bands at 35 k-points) on 4 vCPUs.", "The learned potential PET-OMat, first guess at the structure, which DFT may not use (20 atoms): 9 s on 4 vCPUs (AMD EPYC).", "r²SCAN+U single point, 27 runs (20 atoms, spin-polarised): from 18 s (36 k-points, light settings) to 55 s (36 k-points) on 4 vCPUs (Intel Xeon), summing to 16 min.", "r²SCAN+U single point, 24 runs (spin-polarised): from 5 s (20 atoms, 36 k-points, light settings) to 17 min (80 atoms, 120 k-points) on 16 vCPUs, summing to 36 min.", "r²SCAN+U relaxation, 6 runs (spin-polarised): from 27 s (20 atoms, 36 k-points, 5 steps) to 12 min (80 atoms, 60 k-points, 7 steps) on 16 vCPUs, summing to 28 min.", "r²SCAN+U single point with band energies, 4 runs (spin-polarised): from 25 s (20 atoms, 180 k-points, bands at 5 k-points) to 50 min (80 atoms, 120 k-points, bands at 120 k-points) on 16 vCPUs, summing to 82 min.", "The learned potential PET-OMat, relaxations of the shaken end members, with the choice of their supercell, 2 runs (80 atoms): 44 to 45 s each on 4 vCPUs (AMD EPYC).", "icet and the learned potential PET-OMat, search for a special quasirandom structure, and its relaxation to start DFT from, 2 runs (80 atoms): 46 to 47 s each on 4 vCPUs (AMD EPYC).", "r²SCAN+U relaxation, unconverged (80 atoms, 60 k-points, spin-polarised, 6 steps): 1.9 h on 32 vCPUs (Intel Xeon).", "r²SCAN+U relaxation, unconverged (80 atoms, 60 k-points, spin-polarised, 7 steps): 36 min on 16 vCPUs (Intel Xeon).", "HSE06 single point with band energies (80 atoms, 8 k-points, bands at 1 k-point, spin-polarised): 5.9 min on 32 vCPUs (Intel Xeon).", "Together these used 121 vCPU-hours and 19 s of an H100.", "Its runs, timed or not, include those on its pure end members."]}}